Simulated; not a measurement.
{"formula": "TiCoNiSn", "space_group": "F-43m", "property": "magnetic moments under pressure", "method": {"name": "r²SCAN, from cells of slightly less and more volume with the shape and atoms relaxed, at 0 K", "program": "dft", "known_error": "In our tests of r²SCAN on three strongly magnetic metals, the net moment's fall with pressure was within 12% of the measured one in two of them, but three times too small in YFe₂, and in 29 crystals whose d ln m/d ln V was 1 or more, another meta-GGA found no magnetic order in half, and typically differed by a factor of two in the rest."}, "notes": ["The values leave out spin–orbit coupling.", "The remaining notes are on the crystal's structure and ground state.", "r²SCAN puts the magnetic metals Cr, Fe and Co too low in energy beside many of their compounds, so one that has been made can seem unstable, most of all where that element is among its competing phases.", "r²SCAN can give a metal moments that are too large, or that the real one lacks, and can choose the wrong order."], "caution": "The crystal's structure or ground state is in some doubt; see the notes after the results.", "structure": {"cell": {"a": 6.081}, "sites": [["Ti", "4a", 0, 0, 0], ["Co", "4c", 0.25, 0.25, 0.25], ["Ni", "4d", 0.75, 0.75, 0.75], ["Sn", "4b", 0.5, 0.5, 0.5]], "relaxed_in": "r²SCAN", "starting_structure": "a calculated one from the Materials Project"}, "values": {"log_moment_slope_with_log_volume": 1.09, "hydrostatic_bulk_modulus_GPa": 162}, "ground_state": {"method": "r²SCAN", "program": "dft", "energy_above_hull_meV_per_atom": 82, "magnetic_order": "antiferromagnetic"}, "notes_on_the_results": {"notes": ["With 2% less and more volume (steps of 0.02 in ln V), and the shape and atoms relaxed, in the same magnetic order, the pressure changes by +3.38 and −3.08 GPa, which is a bulk modulus of 162 GPa.", "The integral of the spin density's size, which is 0.48 μB per atom, changes by −2.27% when squeezed and by +2.10% when stretched, so d ln m/d ln V is 1.09.", "The remaining notes are on the crystal's structure and ground state.", "In its magnetic order, a distortion shifts atoms by up to 0.02 Å, which is averaged out in the structure that is given."]}, "run_times": {"this_property": ["r²SCAN relaxation in a fixed cell, 5 runs (8 atoms, 864 k-points, spin-polarised): from 9 s (1 step) to 64 s (4 steps) on 16 vCPUs, summing to 2.6 min."]}}